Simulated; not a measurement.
{"formula": "MgPd6Au5", "space_group": "Immm", "property": "Mössbauer parameters", "of": {"nucleus": "197Au"}, "method": {"name": "r²SCAN", "program": "dft", "known_error": "Those of linear gold(I) were 11 to 38% too small, and those of square-planar gold(III) up to 1.9 mm/s off, most of all where the measured one is near zero."}, "notes": ["Spin–orbit coupling is left out, which can move the gradients at and beside Au. In our tests it moved some heavy elements' by next to nothing, and Bi's in Bi₂Se₃ by over half."], "caution": "Some of these results are doubtful; see the notes after them.", "structure": {"cell": {"a": 4.118, "b": 7.612, "c": 12.305}, "sites": [["Mg", "2a", 0, 0, 0], ["Pd", "4h", 0, 0.2526, 0.5], ["Pd", "8l", 0, 0.2481, 0.1657], ["Au", "2d", 0.5, 0, 0.5], ["Au", "4i", 0, 0, 0.3333], ["Au", "4j", 0.5, 0, 0.1645]], "relaxed_in": "r²SCAN", "starting_structure": "a calculated one from the Alexandria database"}, "values": {"sites": {"Au1": {"isomer_shift_mm_per_s": null, "quadrupole_splitting_mm_per_s": 0.09}, "Au2": {"isomer_shift_mm_per_s": null, "quadrupole_splitting_mm_per_s": -0.08}, "Au3": {"isomer_shift_mm_per_s": null, "quadrupole_splitting_mm_per_s": -0.45, "Vzz_1e21_V_per_m2": -4.2, "asymmetry": 0.35, "Vzz_axis": "along b"}}}, "ground_state": {"method": "r²SCAN", "program": "dft", "energy_above_hull_meV_per_atom": 10, "magnetic_order": "none"}, "notes_on_the_results": {"notes": ["The parameters are for atoms at rest. Velocities are for the γ ray of 77.3 keV. The splitting has the sign of eQVzz, for the ground level's tabulated quadrupole moment Q of +547 mb (Stone, IAEA, INDC(NDS)-0833, 2021). A site's number counts its element's sites in the structure's order.", "At Au1 the isomer shift comes out as +0.55 mm/s.", "At Au1, a coarser mesh of k-points changes the quadrupole splitting by 0.04 mm/s.", "So its gradient, in 10²¹ V/m², isn't given as a value: Vzz = +0.78 along a and η = 0.52.", "At Au2 the isomer shift comes out as +0.66 mm/s.", "At Au2, a coarser mesh of k-points changes the quadrupole splitting by 0.05 mm/s.", "So its gradient, in 10²¹ V/m², isn't given as a value: Vzz = −0.75 along b and η = 0.13.", "At Au3 the isomer shift comes out as +1.44 mm/s.", "At Au3, a coarser mesh of k-points changes the quadrupole splitting by 0.05 mm/s.", "By Löwdin's projections in the DFT code, Au1's d orbitals hold 9.74 electrons, and dxy + dx²−y² − (dxz + dyz)/2 − dz² is −0.02, with z along the axis of Vzz; Au2's d orbitals hold 9.73 electrons, and dxy + dx²−y² − (dxz + dyz)/2 − dz² is +0.01, with z along the axis of Vzz; Au3's d orbitals hold 9.75 electrons, and dxy + dx²−y² − (dxz + dyz)/2 − dz² is 0.00, with z along the axis of Vzz. These counts move charge from anions to cations, so they compare only between sites with like neighbours, and to about 0.03 electron. A positive imbalance makes Vzz more positive, but uneven p orbitals, which aren't counted, often outweigh it.", "The isomer shift is against a source in Pt, from the density at the nucleus by a straight line that is fitted to the measured shifts of 12 sites. It misses those by nearly a fifth of their range, so the shift isn't given as a value."]}, "run_times": {"this_property": ["r²SCAN single point with electric field gradients (12 atoms, 1,080 k-points): 76 s on 4 vCPUs (Intel Xeon).", "r²SCAN single point with electric field gradients on a coarser k-mesh as a check (12 atoms, 540 k-points): 24 s on 4 vCPUs (AMD EPYC).", "r²SCAN single point (12 atoms, 540 k-points): 22 s on 16 vCPUs (AMD EPYC).", "Together these used 13 vCPU-minutes."]}}